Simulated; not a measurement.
{"formula": "Ca2AuAs", "space_group": "Fm-3m", "property": "effective masses", "method": {"name": "r²SCAN without spin–orbit coupling or phonons, as the bare bands' conductivity masses, averaged over each edge's carriers at 300 K", "program": "The DFT code and BoltzTraP2 26.3.1", "known_error": "In our tests on two lead chalcogenides, of whose gaps spin–orbit coupling takes much, masses without it were about four times the measured ones or more."}, "notes": ["The distance to the next band is the least at one k-point, among the states within 0.1 eV of the edge.", "Coordinates of k are in the reciprocal axes of the conventional cell.", "The remaining notes are on the crystal's structure and ground state.", "The ground state's two gaps alone don't show whether spin–orbit coupling has inverted the bands.", "With spin–orbit coupling a gap in r²SCAN is usually too narrow, unless the bands are inverted, so it needn't be nearer the real one than the gap without."], "caution": "Some of these results are doubtful; see the notes after them.", "structure": {"cell": {"a": 7.224}, "sites": [["Ca", "8c", 0.25, 0.25, 0.25], ["Au", "4a", 0, 0, 0], ["As", "4b", 0.5, 0.5, 0.5]], "relaxed_in": "r²SCAN", "starting_structure": "a calculated one from the Open Quantum Materials Database"}, "values": {"electron_mass_mₑ": 0.17, "electron_density_of_states_mass_mₑ": 1.6, "effective_density_of_conduction_states_at_300_K_per_cm3": 4.8e+19, "conduction_bottom_at": "near k = (0.41, 0.02, 0.01)", "distance_to_the_next_conduction_band_eV": 0.15, "hole_mass_mₑ": 0.12, "hole_density_of_states_mass_mₑ": 0.44, "effective_density_of_valence_states_at_300_K_per_cm3": 7.3e+18, "valence_top_at": "L", "distance_to_the_next_valence_band_eV": 1.37}, "ground_state": {"method": "r²SCAN", "program": "dft", "energy_above_hull_meV_per_atom": 57, "magnetic_order": "none"}, "notes_on_the_results": {"notes": ["Spin–orbit coupling, which is left out, takes much of HSE06's gap, so the real masses may be far from these, and even several times lighter.", "HSE06 puts the conduction bottom at L, so the electrons' masses may differ from these.", "Spin–orbit coupling may invert these bands, which would make these masses false.", "The remaining notes are on the crystal's structure and ground state.", "In r²SCAN, a gap as narrow as this crystal's is often half the real one, or less."]}, "run_times": {"this_property": ["r²SCAN single point with band energies, 7 runs (4 atoms, 5×5×5 k-mesh): from 5 s (bands at 1 k-point) to 12 s (bands at 246 k-points) on 4 vCPUs (AMD EPYC), summing to 67 s.", "BoltzTraP2, band interpolation and Boltzmann transport (4 atoms, 4 bands, 605 irreducible k-points): 26 s on 4 vCPUs (AMD EPYC).", "Together these used 6.2 vCPU-minutes."]}}